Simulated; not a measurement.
{"formula": "YSc2Ag2", "space_group": "Cmcm", "property": "electric field gradients and quadrupole couplings", "method": {"name": "r²SCAN", "program": "dft", "known_error": "In our tests on 74 crystals, 83 quadrupole couplings of various elements lay typically 10% from the measured ones, and within 25% four times in five, though small ones can be far off."}, "notes": ["The gradients are for atoms at rest. Vzz is the tensor's principal value of largest size. A coupling is the size of eQVzz/h, for the isotope's tabulated quadrupole moment Q (Stone, IAEA, INDC(NDS)-0833, 2021). A site's number counts its element's sites in the structure's order."], "caution": "Some of these results are doubtful; see the notes after them.", "structure": {"cell": {"a": 3.481, "b": 25.688, "c": 5.036}, "sites": [["Y", "4c", 0, 0.1448, 0.25], ["Sc", "4c", 0, 0.7659, 0.25], ["Sc", "4c", 0, 0.9529, 0.25], ["Ag", "4c", 0, 0.3581, 0.25], ["Ag", "4c", 0, 0.5427, 0.25]], "relaxed_in": "r²SCAN", "starting_structure": "a calculated one from the Alexandria database"}, "values": {"sites": {"Y": {"Vzz_1e21_V_per_m2": 3.24, "asymmetry": 0.46}, "Sc1": {"Vzz_1e21_V_per_m2": 2.85, "asymmetry": 0.23, "Vzz_axis": "along c", "isotope": "45Sc", "quadrupole_coupling_size_MHz": 15.2, "highest_NQR_line_MHz": 3.23}, "Sc2": {"Vzz_1e21_V_per_m2": -0.45, "asymmetry": 0.55, "Vzz_axis": "along b", "isotope": "45Sc", "quadrupole_coupling_size_MHz": 2.37, "highest_NQR_line_MHz": 0.492}, "Ag1": {"Vzz_1e21_V_per_m2": 1.1, "asymmetry": 0.95}, "Ag2": {"Vzz_1e21_V_per_m2": -3.88, "asymmetry": 0.35}}}, "ground_state": {"method": "r²SCAN", "program": "dft", "energy_above_hull_meV_per_atom": 47, "magnetic_order": "none"}, "notes_on_the_results": {"notes": ["At Sc2, a coarser mesh of k-points changes the gradient by 11%.", "At Y, Ag1 and Ag2, a coarser mesh of k-points may change the gradient by up to a quarter, or by 0.04 × 10²¹ V/m² where it is small.", "Where the asymmetry is near 1, Vzz's sign and axis say little."]}, "run_times": {"this_property": ["r²SCAN single point with electric field gradients, 2 runs (10 atoms): 16 s (880 k-points) and 29 s (2,000 k-points) on 16 vCPUs (AMD EPYC)."]}}